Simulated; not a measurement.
{"molecule": "Cu(PMe3)", "what": "How (trimethylphosphine)copper ionises, takes up an electron and breaks into ions, in the gas", "formula": "C3H9CuP", "ligands": {"PMe3": "trimethylphosphine"}, "about": "Each species is calculated as one molecule in vacuum, in its lowest form found. Molecules are chosen to fill series, and some have never been made.", "series": ["The ions of M(PMe3), in the gas", "The ions of CuL (L neutral), in the gas", "Ions by the loss of PMe3 from M(PMe3), in the gas", "Ions by the loss of L from CuL (L neutral), in the gas"], "method": {"program": "PySCF 2.15.1, with density fitting. Our own code converges most of its orbitals, by direct minimisation, moves the atoms, and does some of its sums in a faster order.", "structures": "Relaxed in ωB97X-D3(BJ) and def2-TZVP (def2-SVP on C and H past 12 atoms), with core potentials beyond Kr, and with diffuse s and p functions for an anion. Differences of its forces gave the harmonic vibrations. Hirshfeld's charges and spins rest on spherical, spin-restricted Hartree–Fock atoms in their ground configurations, with fractional fillings.", "search": "A neutral's shapes, conformers and spins were searched with the learned potential OrbMol-v2, and then with DFT. Each ion was relaxed in its likely spins, first in def2-SVP, from the neutral's structure, from forms that the potential proposed and, with up to 8 atoms, from stretched and bent ones. It's the lowest form that any start reached, even if its bonds changed. Other isomers weren't searched for, and may lie lower.", "energies": "Differences of single points on those structures, with all electrons and scalar relativity (X2C), in x2c-TZVPPall with diffuse s, p and d functions (on H, x2c-TZVPall with a diffuse s). Each electronic state is the lowest found in ωB97X-D3(BJ), and the other methods start from it. Open shells are unrestricted, and so is a singlet where that was found to lower it. The main method is ωB97M-V, whose VV10 term is added after convergence, and B2GP-PLYP is a double hybrid. Each species has the spin that is lowest in ωB97M-V, unless all three other functionals put another lower. PBE0, and r²SCAN more so, tend to spread a hole or an extra electron too widely, which makes such ions too stable. An anion counts only if it holds its electron, in ωB97M-V and at its own structure, since the energy of one that doesn't depends on the basis.", "CCSD(T)": "On BHandHLYP's determinant of the same state, in x2c-QZVPPall with diffuse s to f functions (on H, x2c-TZVPPall with diffuse s and p). The empty orbitals are cut to the natural ones with fillings over about 10⁻⁴, and MP2 adds the rest. The valence is correlated, with the outer core of groups 1 to 12 and the filled d shell of groups 13 and 14. It isn't extrapolated to a complete basis.", "shared_terms": "Every method's value includes the same spin–orbit shift, from two-component X2C with Boettger's screening, in a split-valence basis, with 30% exact and 70% non-collinear Slater exchange, whose spin part is scaled where a transition metal's spin would otherwise change. In tests that scaling itself lowered a state by up to 0.14 eV (2% of an ionisation energy), and which states had it isn't recorded. The shift can also miss much of a degenerate level's lowering, which matters most in small radicals of heavy metals. Adiabatic values and thresholds are for 0 K, with the same unscaled zero-point energies. Vertical ones have none. An affinity is positive where the anion lies below the neutral.", "neutrals_whose_search_was_refined_in_PBE0-D3(BJ)_in_dft": ["PMe3"]}, "checks_against_measurements": ["On 24 measured vertical ionisation energies of transition metals' compounds (d⁰ and d¹⁰ halides and oxides, metallocenes and two carbonyls), ωB97M-V is off by a mean of 0.22 eV (2.3%), which passes the limit of 5% that was set beforehand, as do its trends. It had no case like this one, so this counts as unchecked.", "On 23 measured adiabatic ionisation energies of transition metals' compounds (small oxides, carbonyls, Cp compounds and three monofluorides), ωB97M-V is off by a mean of 0.22 eV (2.9%), which passes the limit of 5% that was set beforehand, as do its trends. It had no case like this one, so this counts as unchecked.", "On 36 measured adiabatic electron affinities of transition metals' compounds (mostly oxides and carbonyls, with only two halides), ωB97M-V is off by a mean of 0.20 eV (9.8%), which passes the limit of 12% that was set beforehand, as do its trends. It had no case like this one, so this counts as unchecked.", "On 14 measured vertical detachment energies (two thirds of them of metal halides' closed-shell anions), ωB97M-V is off by a mean of 0.13 eV (2.7%), but that is too few to judge. It gave no value for 1 more. Its mean signed error is -2.0%, and its largest is 0.22 eV. Its differences between related molecules are 17% off, and 5 of the 5 that are clearly not zero have the right sign. The other methods' mean errors are PBE0-D3(BJ) 11.1% on 14, r²SCAN-D4 15.0% on 14, B2GP-PLYP-D3(BJ) 5.4% on 14, CCSD(T) 1.2% on 14.", "On 16 measured thresholds of dissociative ionisation (of halomethanes, three hydrides and three carbonyls), ωB97M-V is off by a mean of 0.25 eV (2.1%), which passes the limit of 3% that was set beforehand, as do its trends. It had no case like this one, so this counts as unchecked.", "Vertical affinities and the other thresholds have no check of their own."], "check_of_the_search": "120 of these molecules, of up to 25 atoms, were drawn at random and calculated again from other starts, with twice the search. Of 63 main-group ones, 59 kept their ionisation energies and adiabatic affinity within 0.05 eV (about 0.5% of an ionisation energy), and in 1 a value changed by over 0.2 eV or only one search found the ion. Of 57 with a transition metal, 54 kept their ionisation energies and adiabatic affinity within 0.05 eV (about 0.5% of an ionisation energy), and in none a value changed by over 0.2 eV or only one search found the ion.", "check_in_a_second_code": "Psi4 1.11 repeated ωB97M-V's single points for 56 small molecules drawn at random, from its own first guess and with no search for the electronic state. Of 99 adiabatic ionisation energies and affinities, 88 agree within 0.02 eV (about 0.2% of an ionisation energy, or 1% of an affinity), and 9 differ by over 0.1 eV. In 8 of those Psi4's total energies are the higher, as they would be if it stopped in a higher state. The median difference is 0.3 meV. ", "ionisation": {"vertical_ionisation_energy": {"eV": {"ωB97M-V": 5.1, "PBE0-D3(BJ)": 5.21, "r²SCAN-D4": 5.44, "B2GP-PLYP-D3(BJ)": 5.18, "CCSD(T)": 5.21}, "agreement": "They agree on its sign, and span 0.34 eV (7% of ωB97M-V's).", "of_which_eV": {"spin–orbit": 0.0}}, "adiabatic_ionisation_energy": {"eV": {"ωB97M-V": 5.02, "PBE0-D3(BJ)": 5.11, "r²SCAN-D4": 5.31, "B2GP-PLYP-D3(BJ)": 5.08, "CCSD(T)": 5.12}, "agreement": "They agree on its sign, and span 0.29 eV (6% of ωB97M-V's).", "of_which_eV": {"zero-point": 0.03, "spin–orbit": 0.0}}, "the_ion's_relaxation_from_the_neutral's_structure_in_ωB97M-V_eV": -0.11, "the_orbital_that_is_emptied_in_ωB97M-V": {"percent_on": {"Cu 4s": 72, "P 3p": 8, "P 3s": 7, "beyond the free atoms' filled and partly filled shells": 8}, "rms_radius_Å": 2.1, "without_that_electron_it_is_a": "singlet"}}, "attachment": {"adiabatic_electron_affinity": {"the_ion_is": "loosely held pieces", "eV": {"ωB97M-V": 0.57, "PBE0-D3(BJ)": 0.52, "r²SCAN-D4": 0.38, "B2GP-PLYP-D3(BJ)": 0.44, "CCSD(T)": 0.61}, "agreement": "They agree on its sign, and span 0.23 eV (40% of ωB97M-V's).", "of_which_eV": {"zero-point": 0.03, "spin–orbit": 0.0}}, "anion's_vertical_detachment_energy": {"the_ion_is": "loosely held pieces", "eV": {"ωB97M-V": 1.31, "PBE0-D3(BJ)": 1.3, "r²SCAN-D4": 1.46, "B2GP-PLYP-D3(BJ)": 1.27, "CCSD(T)": 1.46}, "agreement": "They agree on its sign, and span 0.19 eV (15% of ωB97M-V's).", "of_which_eV": {"spin–orbit": 0.0}}, "the_extra_electron's_orbital_in_the_relaxed_anion_in_ωB97M-V": {"percent_on": {"Cu 4s": 97}, "rms_radius_Å": 2.2, "without_that_electron_it_is_a": "doublet"}, "notes": ["At the neutral's structure, Cu(PMe3)⁻ isn't bound in these calculations, so no vertical affinity is given.", "Cu(PMe3)⁻ has 1 stretched or broken Cu–P bond (4.77 Å). Without the long bond, its pieces are Cu (Hirshfeld charge -0.82) and C3H9P (Hirshfeld charge -0.17).", "A spectrum is unlikely to show the adiabatic value, since that form is so unlike the neutral, and a barrier may lie between them.", "In the search's def2-SVP, the lowest form with the neutral's bonds is a triplet 1.3 eV higher, which may not be a minimum.", "With its dipole of 5.8 D in ωB97M-V, the neutral may hold an electron very weakly at its own structure, farther out than these bases reach."]}, "breaking": {"a_threshold_is": "The least energy that an electron has to bring, for two parts at rest in their lowest forms. An ion can appear later than that, since no barrier or rate of breaking is calculated, and attachment happens only at the molecule's resonances, which aren't calculated either. A negative threshold means that the step gives out energy. To break a bond into neutrals or an ion pair, an electron usually has to excite the molecule first, which can take several eV more than the energy given. Only the breaks that are listed were calculated, and another, such as one within a ligand or the loss of H2 or HX, may need less.", "breaks": [{"parts": [{"species": "Cu", "name": "copper atom", "spins": {"Cu": "doublet", "Cu⁺": "singlet", "Cu⁻": "singlet"}, "in_ωB97M-V_eV": {"adiabatic ionisation energy": 7.7, "adiabatic electron affinity": 1.09}}, {"species": "PMe3", "name": "trimethylphosphine", "spins": {"PMe3": "singlet", "PMe3⁺": "doublet"}, "in_ωB97M-V_eV": {"adiabatic ionisation energy": 7.79}, "notes": ["No form of PMe3⁻ was found that holds its electron and lies less than 1 eV above PMe3, in ωB97X-D3(BJ) and without zero-point energy."]}], "thresholds": [{"bond dissociation energy at 0 K": "Cu(PMe3) → Cu + PMe3", "eV": {"ωB97M-V": 0.78, "PBE0-D3(BJ)": 0.87, "r²SCAN-D4": 1.18, "B2GP-PLYP-D3(BJ)": 0.9, "CCSD(T)": 0.95}, "agreement": "They agree on its sign, and span 0.40 eV (51% of ωB97M-V's).", "of_which_eV": {"zero-point": -0.03, "spin–orbit": 0.0}}, {"dissociative ionisation": "e⁻ + Cu(PMe3) → Cu⁺ + PMe3 + 2 e⁻", "eV": {"ωB97M-V": 8.48, "PBE0-D3(BJ)": 8.86, "r²SCAN-D4": 9.45, "B2GP-PLYP-D3(BJ)": 8.73, "CCSD(T)": 8.69}, "agreement": "They agree on its sign, and span 0.97 eV (11% of ωB97M-V's).", "of_which_eV": {"zero-point": -0.03, "spin–orbit": 0.0}, "dissociation_energy_of_Cu(PMe3)⁺_into_these_in_ωB97M-V_eV": 3.46}, {"dissociative ionisation": "e⁻ + Cu(PMe3) → Cu + PMe3⁺ + 2 e⁻", "eV": {"ωB97M-V": 8.57, "PBE0-D3(BJ)": 8.45, "r²SCAN-D4": 8.69, "B2GP-PLYP-D3(BJ)": 8.58, "CCSD(T)": 8.79}, "agreement": "They agree on its sign, and span 0.34 eV (4% of ωB97M-V's).", "of_which_eV": {"zero-point": -0.05, "spin–orbit": 0.0}, "dissociation_energy_of_Cu(PMe3)⁺_into_these_in_ωB97M-V_eV": 3.55}, {"dissociative attachment": "e⁻ + Cu(PMe3) → Cu⁻ + PMe3", "eV": {"ωB97M-V": -0.31, "PBE0-D3(BJ)": -0.22, "r²SCAN-D4": -0.07, "B2GP-PLYP-D3(BJ)": -0.17, "CCSD(T)": -0.29}, "agreement": "They agree on its sign, and span 0.24 eV (77% of ωB97M-V's).", "of_which_eV": {"zero-point": -0.03, "spin–orbit": 0.0}, "dissociation_energy_of_Cu(PMe3)⁻_into_these_in_ωB97M-V_eV": 0.27}, {"ion pair": "e⁻ + Cu(PMe3) → Cu⁻ + PMe3⁺ + e⁻", "eV": {"ωB97M-V": 7.48, "PBE0-D3(BJ)": 7.36, "r²SCAN-D4": 7.44, "B2GP-PLYP-D3(BJ)": 7.51, "CCSD(T)": 7.56}, "agreement": "They agree on its sign, and span 0.20 eV (3% of ωB97M-V's).", "of_which_eV": {"zero-point": -0.05, "spin–orbit": 0.0}}]}], "notes": ["In ωB97M-V the lowest dissociative ionisation here is e⁻ + Cu(PMe3) → Cu⁺ + PMe3 + 2 e⁻, at 8.48 eV. Another is lower in PBE0-D3(BJ), r²SCAN-D4 and B2GP-PLYP-D3(BJ)."]}, "structures": [{"species": "Cu(PMe3)", "spin": "doublet", "⟨S²⟩_in_ωB97M-V": 0.75, "starts_relaxed": {"by the learned potential": 32, "by DFT": 1}, "in_ωB97X-D3(BJ)": {"parts": [{"part": "Cu", "count": 1, "Hirshfeld_charge_e": -0.2, "Hirshfeld_spin": 0.88}, {"part": "PMe3", "count": 1, "distances_Å": {"Cu–P": 2.281}, "Hirshfeld_charge_e": 0.2, "Hirshfeld_spin": 0.13}], "zero_point_energy_eV": 3.124, "atoms_Å": "Cu 0.000 0.000 0.000; C -0.585 3.422 -0.239; P 0.644 2.115 -0.559; C 2.127 2.738 0.298; C 1.058 2.372 -2.315; H -0.836 3.430 0.832; H -0.209 4.414 -0.532; H -1.504 3.201 -0.801; H 2.976 2.071 0.087; H 2.380 3.761 -0.019; H 1.950 2.727 1.384; H 1.359 3.413 -2.514; H 0.184 2.123 -2.934; H 1.877 1.696 -2.598"}}, {"species": "Cu(PMe3)⁺", "spin": "singlet", "spins_relaxed": ["singlet", "triplet"], "starts_relaxed": {"by the learned potential": 14, "by DFT": 3}, "in_ωB97X-D3(BJ)": {"parts": [{"part": "Cu", "count": 1, "Hirshfeld_charge_e": 0.51}, {"part": "PMe3", "count": 1, "distances_Å": {"Cu–P": 2.211}, "Hirshfeld_charge_e": 0.49}], "zero_point_energy_eV": 3.149, "atoms_Å": "Cu 0.000 0.000 0.000; C -0.673 3.281 -0.179; P 0.593 2.052 -0.573; C 2.100 2.601 0.261; C 0.914 2.216 -2.345; H -0.872 3.283 0.902; H -0.328 4.280 -0.484; H -1.606 3.045 -0.710; H 2.936 1.932 0.010; H 2.350 3.624 -0.060; H 1.953 2.591 1.350; H 1.205 3.252 -2.575; H 0.011 1.960 -2.917; H 1.727 1.540 -2.645"}}, {"species": "Cu(PMe3)⁻", "spin": "singlet", "spins_relaxed": ["singlet", "triplet"], "starts_relaxed": {"by the learned potential": 20, "by DFT": 5}, "in_ωB97X-D3(BJ)": {"parts": [{"part": "Cu", "count": 1, "Hirshfeld_charge_e": -0.82}, {"part": "PMe3", "count": 1, "distances_Å": {"Cu–P": 4.771}, "Hirshfeld_charge_e": -0.17}], "zero_point_energy_eV": 3.096, "atoms_Å": "Cu 0.000 0.000 0.000; C 3.348 -2.568 0.069; P 2.727 -3.719 -1.223; C 2.287 -2.499 -2.525; C 1.051 -4.053 -0.546; H 3.522 -3.122 1.005; H 4.309 -2.136 -0.254; H 2.630 -1.753 0.258; H 1.745 -3.007 -3.338; H 1.655 -1.690 -2.119; H 3.205 -2.062 -2.948; H 0.462 -4.621 -1.282; H 0.522 -3.115 -0.306; H 1.136 -4.664 0.367"}}], "run_times": ["search over shapes, conformers and spins, with the learned potential OrbMol-v2 (14 atoms): 31 s on 4 vCPUs (AMD EPYC).", "ωB97X-D3(BJ) relaxations of a neutral species, with its vibrations, and its single points in four functionals and with spin–orbit coupling, and its ions at that structure, its Hartree–Fock orbitals and its dipole in small fields, in PySCF (14 atoms): 853 s on 8 vCPUs (AMD EPYC).", "CCSD(T) in a quadruple-zeta basis, in PySCF, 5 runs (14 atoms): 303 to 3,191 s each on 16 vCPUs (AMD EPYC, Intel Xeon).", "search over the ions' shapes, conformers and spins, with the learned potential OrbMol-v2, 2 runs (13 to 14 atoms): 29 to 58 s each on 4 vCPUs (AMD EPYC).", "ωB97X-D3(BJ) relaxations of a cation, with its vibrations, and its single points in four functionals and with spin–orbit coupling, in PySCF (14 atoms): 266 s on 8 vCPUs (AMD EPYC).", "ωB97X-D3(BJ) relaxations of an anion, with its vibrations, and its single points in four functionals and with spin–orbit coupling, in PySCF (14 atoms): 745 s on 8 vCPUs (Intel Xeon).", "ωB97X-D3(BJ) relaxations of a neutral species, with its vibrations, and its single points in four functionals and with spin–orbit coupling, and its ions at that structure, its Hartree–Fock orbitals and its dipole in small fields, in PySCF, 2 runs (1 to 13 atoms): 34 to 248 s each on 4 vCPUs (AMD EPYC).", "CCSD(T) in a quadruple-zeta basis, in PySCF, 3 runs (1 atoms): 12 to 32 s each on 4 vCPUs (AMD EPYC).", "ωB97X-D3(BJ) relaxations of a cation, with its vibrations, and its single points in four functionals and with spin–orbit coupling, in PySCF, 2 runs (1 to 13 atoms): 14 to 298 s each on 4 vCPUs (AMD EPYC).", "ωB97X-D3(BJ) relaxations of an anion, with its vibrations, and its single points in four functionals and with spin–orbit coupling, in PySCF (1 atoms): 33 s on 4 vCPUs (AMD EPYC).", "CCSD(T) in a quadruple-zeta basis, in PySCF, 2 runs (13 atoms): 243 to 280 s each on 8 vCPUs (AMD EPYC).", "ωB97X-D3(BJ) relaxations of an anion, in PySCF (13 atoms): 48 s on 4 vCPUs (AMD EPYC)."]}